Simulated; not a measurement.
{"formula": "MnTa2O6", "space_group": "P-31m", "property": "refractive index and optical absorption", "method": {"name": "r²SCAN+U by independent particles, moved to HSE06's gap, without excitons, local fields, phonons or spin–orbit coupling", "program": "dft", "known_error": "We have no test on magnets, and in our tests on 54 other crystals with direct gaps over 1.2 eV, it missed the refractive index measured below the gap by 3% on average."}, "notes": ["In a magnet one shift for all transitions is crude, and those within an ion's own shell, which colour many such crystals, are missing.", "The onsets share the error of HSE06's gap. In our tests on 44 magnetic insulators of 3d metals, HSE06 missed the measured gap, mostly an edge of absorption, by 0.7 eV on average, and was usually too wide.", "The remaining notes are on the crystal's structure and ground state.", "In our tests on oxides of divalent Mn or Ni, the gap in r²SCAN with a U was mostly too narrow, by up to 1.8 eV.", "r²SCAN+U can choose the wrong magnetic order, or give one to a crystal that really has none."], "values": {"refractive_index_at_long_wavelengths": 2.12, "electronic_permittivity": 4.52, "refractive_index_at_589_nm": 2.18, "refractive_index_at_589_nm_by_polarisation": {"across c": 2.24, "along c": 2.08}, "birefringence_at_long_wavelengths": 0.152, "birefringence_at_589_nm": 0.161, "abbe_number": 27, "onset_of_direct_absorption_at_1_per_μm_eV": 4.46, "onset_above_band_gap_eV": 0.25, "onset_of_direct_absorption_at_10_per_μm_eV": 4.59, "direct_absorption_at_589_nm_per_μm": 0, "efficiency_of_an_ideal_solar_cell_0.5_μm_thick_by_direct_absorption_percent": 0.0}, "measured": ["Measured on MnTa2O6 (manganotantalite, Pbcn): size of the birefringence 0.15 (single crystal, at 589 nm)."], "structure": {"cell": {"a": 5.224, "c": 4.606}, "sites": [["Mn", "1a", 0, 0, 0], ["Ta", "2d", "1/3", "2/3", 0.5], ["O", "6k", 0.3571, 0, 0.2702]], "relaxed_in": "r²SCAN+U (U = 1.7 eV on Mn)", "starting_structure": "a calculated one from the Alexandria database"}, "ground_state": {"method": "r²SCAN+U", "program": "dft", "energy_above_hull_meV_per_atom": 63, "magnetic_order": "antiferromagnetic"}, "notes_on_the_results": {"notes": ["Every transition is moved up by 0.95 eV, which makes the least direct gap 4.21 eV, as in HSE06. That is also its band gap.", "The transition across r²SCAN+U's least direct gap is forbidden or nearly so: its Kane energy 2|p|²/m is under 0.01 eV. The first transition at that point whose mean Kane energy is 1 eV or more lies 1.45 eV higher.", "The polarisations' onsets lie close together: their spread, from where one reaches 1 per μm to where all do, is 0.05 eV.", "Up to 11 eV, the mean ε₂, smoothed by 0.1 eV, has peaks of 2.7 at 4.8 eV, 7.3 at 6.8 eV and 4.1 at 10.1 eV.", "The remaining notes are on the crystal's structure and ground state.", "The crystal lies 63 meV per atom above another structure of this formula, a measured one (COD 8103683) in space group Pbcn."]}, "run_times": {"this_property": ["HSE06 single point with band energies (18 atoms, 32 k-points, bands at 1 k-point, spin-polarised): 33 s on 16 vCPUs (Intel Xeon).", "r²SCAN+U single point with independent-particle optics (18 atoms, 196 k-points, 157 bands, k·p interpolation between the k-points, spin-polarised): 77 s on 16 vCPUs (Intel Xeon).", "r²SCAN+U single point with independent-particle optics (18 atoms, 196 k-points, 1 k-point for the optics, 58 empty bands, spin-polarised): 22 s on 16 vCPUs (Intel Xeon).", "Together these used 35 vCPU-minutes."]}}